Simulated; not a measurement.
{"formula": "TiMnRuSn", "space_group": "I-4m2", "property": "orbital make-up of the electronic states", "method": {"name": "r²SCAN, with Löwdin's projections of the states", "program": "our DFT code", "known_error": "In our tests on 61 crystals, our DFT code and VASP agreed within 0.05 eV on a centre and 1 point on a share nine times in ten, but another choice of orbitals often changes a share by 10 to 60% of itself, and typically moves a centre by 0.1 eV, or by 0.3 for an early metal's d and 0.7 for a metal's p."}, "notes": ["Our DFT code projects the states on free atoms' orbitals, made orthogonal by Löwdin's method, and our own script averages over energy, so counts and shares are approximate.", "A shell's centre is the mean energy of the middle 80% of its filled states, over all its element's atoms, and its marks are the means around their 10% and 90% points. Its count includes its share of the bonds, so a formally empty shell has one too.", "Energies are from the valence-band top, and states are counted down to −12 eV, or −17 for Ti 3d, Sn 5s and Sn 5p. A shell may have gaps between its marks, so its centre is a mean and needn't be a level. Weight in a distant band can pull a mark far out, and the centre too.", "The shares of the highest filled and the lowest empty state are means over any states that are degenerate with them. Those within 0.3 eV can differ, since a flatter band nearby can outweigh that state.", "The rest of the states lies in shells that aren't named, such as most elements' outer s, or in no orbital, as between the atoms. Most metals' empty p shells aren't projected on, so their neighbours' counts and shares take in part of that weight.", "These states are calculated without spin–orbit coupling, which would split Sn 5p.", "The remaining notes are on the crystal's structure and ground state.", "r²SCAN can choose the wrong magnetic order, or give one to a crystal that really has none."], "caution": "The crystal's structure or ground state is in some doubt; see the notes after the results.", "values": {"filled_shells": {"Ti 3d": {"electrons_per_atom": 2.9, "centre_eV": -1.97, "lower_mark_eV": -4.6, "upper_mark_eV": -0.3}, "Mn 3d": {"electrons_per_atom": 5.7, "centre_eV": -3.01, "lower_mark_eV": -4.4, "upper_mark_eV": -0.9}, "Ru 4d": {"electrons_per_atom": 7.6, "centre_eV": -2.46, "lower_mark_eV": -4.5, "upper_mark_eV": -1.1}, "Sn 5s": {"electrons_per_atom": 1.3, "centre_eV": -8.82, "lower_mark_eV": -9.8, "upper_mark_eV": -5.0}, "Sn 5p": {"electrons_per_atom": 3.2, "centre_eV": -3.89, "lower_mark_eV": -5.8, "upper_mark_eV": -1.1}}, "shares_within_0.3_eV_of_the_valence_band_top_percent": {"Ti 3d": 32, "Mn 3d": 27, "Ru 4d": 24, "Sn 5p": 11, "Sn 5s": 1, "the rest": 6}, "shares_within_0.3_eV_of_the_conduction_band_bottom_percent": {"Mn 3d": 40, "Ti 3d": 33, "Ru 4d": 15, "Sn 5p": 3, "Sn 5s": 1, "the rest": 8}, "shares_of_the_highest_filled_state_percent": {"Mn 3d": 31, "Ti 3d": 29, "Ru 4d": 22, "Sn 5p": 11, "the rest": 7}, "shares_of_the_lowest_empty_state_percent": {"Ti 3d": 42, "Mn 3d": 34, "Ru 4d": 10, "Sn 5p": 3, "Sn 5s": 1, "the rest": 10}}, "structure": {"cell": {"a": 4.564, "c": 6.072}, "sites": [["Ti", "2a", 0, 0, 0], ["Mn", "2c", 0, 0.5, 0.25], ["Ru", "2d", 0, 0.5, 0.75], ["Sn", "2b", 0, 0, 0.5]], "relaxed_in": "r²SCAN", "starting_structure": "a calculated one from the Open Quantum Materials Database"}, "ground_state": {"method": "r²SCAN", "program": "our DFT code", "energy_above_hull_meV_per_atom": 78, "magnetic_order": "antiferromagnetic"}, "notes_on_the_results": {"notes": ["The remaining notes are on the crystal's structure and ground state.", "The crystal's relaxation began in space group F-43m with 4 atoms in the primitive cell, and didn't keep that symmetry.", "Calculated moments can open a gap as narrow as this crystal's in one that is really a metal, as r²SCAN's do in TaSe₂, though a real gap may also be wider."]}, "run_times": {"this_property": ["Our DFT code, r²SCAN single point with density of states (16 atoms, 5×5×5 k-mesh, 10×10×10 k-mesh for the density of states, spin-polarised): 50 s on 16 vCPUs (AMD EPYC)."]}}